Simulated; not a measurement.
{"formula": "LiSr2ScB4O10", "space_group": "P2_1/c", "property": "band gap", "method": {"name": "HSE06, without phonons or spin–orbit coupling, but for the values that name the coupling", "program": "dft"}, "values": {"band_gap_eV": 6.76, "gap_type": "direct", "valence_top_at": "Γ", "conduction_bottom_at": "Γ", "least_direct_gap_eV": 6.76, "band_gap_with_spin_orbit_eV": 6.76}, "structure": {"cell": {"a": 12.531, "b": 5.229, "c": 13.812, "beta": 117.76}, "sites": [["Li", "4e", 0.0219, 0.1014, 0.401], ["Sr", "4e", 0.1679, 0.6176, 0.3502], ["Sr", "4e", 0.4702, 0.5619, 0.6229], ["Sc", "4e", 0.2526, 0.0692, 0.618], ["B", "4e", 0.1048, 0.1396, 0.2069], ["B", "4e", 0.128, 0.5812, 0.5515], ["B", "4e", 0.3572, 0.5589, 0.7731], ["B", "4e", 0.3579, 0.1107, 0.45], ["O", "4e", 0.0747, 0.0936, 0.2867], ["O", "4e", 0.1023, 0.5743, 0.6409], ["O", "4e", 0.1219, 0.6842, 0.0059], ["O", "4e", 0.1354, 0.1259, 0.6846], ["O", "4e", 0.1597, 0.1295, 0.0132], ["O", "4e", 0.3444, 0.5725, 0.8684], ["O", "4e", 0.3608, 0.0037, 0.5413], ["O", "4e", 0.3595, 0.7135, 0.2264], ["O", "4e", 0.3699, 0.1381, 0.9369], ["O", "4e", 0.3736, 0.1634, 0.2309]], "relaxed_in": "r²SCAN", "starting_structure": "a measured one from the Crystallography Open Database"}, "ground_state": {"method": "r²SCAN", "program": "dft", "energy_above_hull_meV_per_atom": 0, "band_gap_eV": 5.4, "magnetic_order": "none"}, "notes_on_the_results": {"notes": ["Spin–orbit coupling doesn't change the gap in r²SCAN on this structure, and so is taken not to change HSE06's."], "on_the_method": {"known_error": "In our tests on 19 crystals other than halides to which it gave over 6 eV, HSE06 missed the measured gap, mostly an edge of absorption, by 0.65 eV on average, and was usually too narrow."}}, "run_times": {"this_property": ["HSE06 single point with band energies (72 atoms, 12 k-points, bands at 7 k-points): 1.7 min on 32 vCPUs (Intel Xeon).", "r²SCAN+SOC single point with band energies (72 atoms, 15 k-points, with a search for the band edges over many further k-points): 89 s on 16 vCPUs (Intel Xeon).", "Together these used 78 vCPU-minutes.", "Of these, the runs added for a study of the band edges with spin–orbit coupling (methods run: r²SCAN+SOC) used 24 vCPU-minutes.", "A calculation may also rest on runs that weren't added for it."]}}